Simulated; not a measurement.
{"formula": "W2RuB2", "space_group": "Pnnm", "property": "optical response and colour of a metal", "method": {"name": "r²SCAN", "program": "dft", "known_error": "In our tests on 21 metals, its reflectance near 633 nm missed the measured one by 4 percentage points in the median, but by 19 to 28 in copper, TiN and AuAl₂, and in an earlier test by 38 in VN."}, "notes": ["The spectrum is that of independent particles, without local fields or spin–orbit coupling. The free electrons' damping isn't calculated, but taken as 0.1 eV. The transitions between bands are smeared by 0.1 eV, and their lifetimes, which would smooth peaks and dips, are left out.", "A reflectance is a flat surface's at normal incidence, and the colour is that of its mirror reflection in daylight. They and ε are means over polarisations. The film is free-standing and has that mean ε, and the sunlight is AM1.5G. The sphere is far smaller than the wavelength, and a value for a range is a mean over photon energy.", "The lowest plasmon is taken as the first energy at which ε₁ rises through zero with an ε₂ under 2, or under 5 if that zero is sharp."], "values": {"unscreened_plasma_energy_of_free_electrons_eV": 3.55, "least_unscreened_plasma_energy_over_polarisations_eV": 2.95, "polarisation_of_plasmon_and_onset": "along c", "lowest_plasmon_eV": null, "interband_onset_eV": null, "reflectance_percent": {"450 nm": 55, "550 nm": 60, "633 nm": 62, "650 nm": 62}, "permittivity_at_633_nm": {"ε1": 0.24, "ε2": 32}, "interband_ε2": {"0.5 eV": 107, "0.75 eV": 65, "1 eV": 44, "1.25 eV": 43, "1.5 eV": 33, "2 eV": 31, "3 eV": 20, "5 eV": 14}, "colour_CIELAB": {"L*": 82, "a*": 0, "b*": 5, "C*": 5}, "sunlight_absorbed_by_an_opaque_piece_percent": 37, "daylight_through_a_10_nm_film_percent": 15, "width_of_hyperbolic_range_eV": 0.0, "absorption_of_a_small_sphere_in_water_um2_per_um3": {"400 to 700 nm": 11, "700 to 1350 nm": 3.7}, "mean_interband_ε2_from_800_to_2500_nm": 54}, "structure": {"cell": {"a": 7.468, "b": 9.6, "c": 3.088}, "sites": [["W", "4g", 0.0754, 0.1392, 0], ["W", "4g", 0.3089, 0.8689, 0], ["Ru", "4g", 0.1197, 0.6066, 0], ["B", "4g", 0.3774, 0.2669, 0], ["B", "4g", 0.3844, 0.4603, 0]], "relaxed_in": "r²SCAN", "starting_structure": "a guess, made by putting other elements into another crystal's structure, and relaxing or resizing it with learned potentials"}, "ground_state": {"method": "r²SCAN", "program": "dft", "energy_above_hull_meV_per_atom": 0, "magnetic_order": "none"}, "notes_on_the_results": {"notes": ["The free electrons' plasma energy is 3.55 eV (3.0 along a, 3.8 along b and 3.9 along c). The plasmon is given for light polarised along c, where the crystal conducts best. That polarisation's ε₁ first rises through zero at 1.36 eV, but with an ε₂ of 33 that is too damped to count as a plasmon. That polarisation has no plasmon up to 24 eV.", "For light polarised along c, the ε₂ of the transitions between bands is already over 1 at 0.3 eV, the lowest energy that is looked at, so no onset is given.", "At 633 nm, by axis, ε is 3.4 + 33i along a, −11 + 28i along b and 7.9 + 35i along c. Depending on the polarisation, it reflects 60% along a, 67% along b and 60% along c, a contrast of 7 points.", "The absorption of a small sphere of it in water has no strong, clear peak between 0.5 and 5 eV, but rises to 37 μm² per μm³ by 5 eV. The sphere's plasmon needs ε₁ near −3.5 and a small ε₂.", "From 0.94 eV to 3.12 eV, ε₁ is negative for one polarisation and positive for another, and that is the widest of several such stretches. But to count as hyperbolic it has to be larger in size than ε₂ in both, and no such range is 0.05 eV wide. Within that stretch it comes nearest at 1.63 eV, where ε is 9.6 + 30i along a, −11 + 34i along b and 6.5 + 29i along c."]}, "run_times": {"this_property": ["r²SCAN single point with independent-particle optics (20 atoms, 280 k-points, 140-point k-mesh for the optics, 237 bands, k·p interpolation between the k-points): 75 s on 16 vCPUs (AMD EPYC)."]}}